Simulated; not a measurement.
{"formula": "Mg3Pt2Al", "space_group": "Fd-3m", "property": "relaxed structure and formation energy", "method": {"name": "r²SCAN", "program": "our DFT code", "known_error": "On alloys and other crystals with few anions or none in our tests, it missed measured formation enthalpies by 0.05 eV per atom and volumes by 1.5% on average. Its competing phases and elements may have used one too. Put on one zero, their energies agreed within 0.13 meV per atom in nine of ten, but about one magnetic run in fifty ended in another state."}, "notes": ["A learned potential took the relaxation's first steps, and DFT finished it. No distortion of lower symmetry was looked for, except any that an order of spins or orbitals brings, so the crystal may be unstable against one.", "The values with spin–orbit coupling rest on a further run, with no atom moved. All the others leave it out. In our tests on six compounds, our DFT code and VASP differed by 0.01 eV per atom on average in the coupling's effect on the formation energy.", "The hull is built from a list of measured and predicted phases of these elements, in the same method. Most of those were relaxed by a learned potential and then loosely by DFT, which in a few left the potential's cell as it was.", "In our tests the cohesive energies of 22 transition metals missed by 0.4 eV per atom on average, and a compound carries its elements' errors in proportion.", "The states at the Fermi level are averaged over about 0.1 eV.", "The formation energy is relative to hcp Mg, fcc Pt and fcc Al.", "Our list of phases has no other structure of this formula, so none was compared."], "structure": {"origin_choice": 2, "cell": {"a": 11.81}, "sites": [["Mg", "48f", 0.4271, 0.125, 0.125], ["Pt", "32e", 0.2154, 0.2154, 0.2154], ["Al", "16c", 0, 0, 0]], "relaxed_in": "r²SCAN", "before_relaxation": {"source": "a measured one from the Crystallography Open Database", "space_group": "Fd-3m", "origin_choice": 2, "cell": {"a": 11.802}, "sites": [["Mg", "48f", 0.4288, 0.125, 0.125], ["Pt", "32e", 0.2144, 0.2144, 0.2144], ["Al", "16c", 0, 0, 0]]}}, "values": {"formation_energy_eV_per_atom": -0.853, "energy_above_hull_meV_per_atom": 0, "cohesive_energy_eV_per_atom": 4.2, "band_gap_eV": 0.0, "states_at_fermi_level_per_eV_per_atom": 0.37, "unenhanced_sommerfeld_coefficient_mJ_per_K2_per_mol_of_atoms": 0.86, "density_g_per_cm3": 7.9, "volume_Å3_per_atom": 17.16, "magnetic_order": "none", "formation_energy_with_spin_orbit_eV_per_atom": -0.834, "band_gap_with_spin_orbit_eV": 0.0, "states_at_fermi_level_with_spin_orbit_per_eV_per_atom": 0.36, "dimensions_of_bonding": 3, "is_polar": false, "nearest_neighbours_Å": {"Pt–Al": 2.61, "Mg–Pt": 2.7}, "neighbours": {"Mg": "4 Pt (2 at 2.70 and 2 at 2.92 Å), 2 Al at 2.96 Å and 8 Mg (4 at 3.08 and 4 at 3.30 Å)", "Pt": "3 Al at 2.61 Å, 6 Mg (3 at 2.70 and 3 at 2.92 Å) and 3 Pt at 3.02 Å [icosahedron]", "Al": "6 Pt at 2.61 Å and 6 Mg at 2.96 Å [icosahedron]"}, "lowest_mixture_of_other_formulas": [{"formula": "Mg2Pt", "space_group": "I4/mcm", "share_of_atoms": 0.5, "formation_energy_eV_per_atom": -0.739, "structure_is_from": "the Materials Project"}, {"formula": "MgPtAl", "space_group": "Pnma", "share_of_atoms": 0.5, "formation_energy_eV_per_atom": -0.919, "structure_is_by_analogy": true}], "energy_above_that_mixture_meV_per_atom": -24}, "measured": ["Measured at an unlisted temperature: a = 11.802 Å (Range et al., Acta Crystallographica C, 1990; COD 9007881). The relaxed volume is 0.2% larger. In the measured cell, the relaxed fractional coordinates put every atom within 0.02 Å of its measured place.", "Measured: volume 17.12 Å³/atom (diffraction)."], "notes_on_the_results": {"notes": ["The relaxed crystal is itself among the listed phases, and the Materials Project or the COD lists a sample in its space group.", "No lower state came from starting with parallel or opposed spins."]}, "run_times": {"relaxation_and_ground_state": ["Our DFT code, r²SCAN single point, 4 runs (24 atoms): from 9 s (5×5×5 k-mesh, light settings) to 17 s (6×6×6 k-mesh) on 4 vCPUs (AMD EPYC), summing to 50 s.", "Our DFT code, r²SCAN single point, 8 runs (spin-polarised, light settings): from 9 s (24 atoms, 5×5×5 k-mesh) to 29 s (48 atoms, 54 k-points) on 16 vCPUs (AMD EPYC), summing to 2.4 min.", "Our DFT code, r²SCAN relaxation (24 atoms, 5×5×5 k-mesh, 7 steps): 14 s on 16 vCPUs (AMD EPYC).", "Our DFT code, r²SCAN single point with band energies (24 atoms, 5×5×5 k-mesh, bands at 29 k-points): 10 s on 16 vCPUs (AMD EPYC).", "Our DFT code, r²SCAN single point with density of states (24 atoms, 4×4×4 k-mesh, 8×8×8 k-mesh for the density of states): 9 s on 16 vCPUs (AMD EPYC).", "Our DFT code, r²SCAN+SOC single point with density of states (24 atoms, 4×4×4 k-mesh, 8×8×8 k-mesh for the density of states): 28 s on 16 vCPUs (AMD EPYC).", "Together these used 58 vCPU-minutes."]}}